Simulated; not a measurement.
{"formula": "BaMn2O3", "space_group": "Immm", "property": "effective masses", "method": {"name": "r²SCAN+U without spin–orbit coupling or phonons, as the bare bands' conductivity masses, averaged over each edge's carriers at 300 K", "program": "The DFT code and BoltzTraP2 26.3.1", "known_error": "We have no test on magnets, whose masses depend strongly on the functional and the U."}, "notes": ["A carrier's mass is the harmonic mean over directions.", "The distance to the next band is the least at one k-point, among the states within 0.1 eV of the edge.", "The masses are averaged over magnetic domains.", "The moments are held in their order, which a real crystal may have lost at 300 K. Another order, even of nearly the same energy, can halve or double a heavy mass.", "These masses can depend strongly on the U, and with the same U two codes differed by a quarter in one of our tests. Real carriers in such a crystal may hop as small polarons, which are left out.", "The remaining notes are on the crystal's structure and ground state.", "In our tests on oxides of divalent Mn or Ni, the gap in r²SCAN with a U was mostly too narrow, by up to 1.8 eV.", "r²SCAN+U can choose the wrong magnetic order, or give one to a crystal that really has none."], "caution": "The crystal's structure or ground state is in some doubt; see the notes after the results.", "values": {"electron_mass_mₑ": 0.46, "electron_masses_by_direction_mₑ": {"along a": 0.43, "along b": 0.48, "along c": 0.49}, "electron_density_of_states_mass_mₑ": 0.45, "effective_density_of_conduction_states_at_300_K_per_cm3": 7.6e+18, "distance_to_the_next_conduction_band_of_its_spin_eV": 0.92, "hole_mass_mₑ": 1.6, "hole_masses_by_direction_mₑ": {"along b": 0.64, "along a": 5.1, "along c": 13}, "hole_density_of_states_mass_mₑ": 5.0, "effective_density_of_valence_states_at_300_K_per_cm3": 2.8e+20, "distance_to_the_next_valence_band_of_its_spin_eV": 0.29}, "structure": {"cell": {"a": 3.546, "b": 4.381, "c": 10.973}, "sites": [["Ba", "2a", 0, 0, 0], ["Mn", "4i", 0, 0, 0.312], ["O", "2c", 0.5, 0.5, 0], ["O", "4j", 0.5, 0, 0.2043]], "relaxed_in": "r²SCAN+U (U = 1.7 eV on Mn)", "starting_structure": "a measured one from the Crystallography Open Database"}, "ground_state": {"method": "r²SCAN+U", "program": "dft", "energy_above_hull_meV_per_atom": 0, "magnetic_order": "antiferromagnetic"}, "notes_on_the_results": {"notes": ["The magnetic cell is twice as large as the crystal's primitive cell. That folds the bands, so the next band can be the same one, brought from another wavevector.", "The remaining notes are on the crystal's structure and ground state.", "In its magnetic order, a distortion strains the crystal by up to 0.4%, which is averaged out in the structure that is given."]}, "run_times": {"this_property": ["r²SCAN+U single point with band energies, 6 runs (12 atoms, 288 k-points, spin-polarised): from 13 s (bands at 1 k-point) to 32 s (bands at 320 k-points) on 16 vCPUs, summing to 2.4 min.", "BoltzTraP2, band interpolation and Boltzmann transport (12 atoms, 6 bands, 603 irreducible k-points): 12 s on 4 vCPUs (AMD EPYC).", "Together these used 38 vCPU-minutes."]}}